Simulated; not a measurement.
{"formula": "PbSe", "space_group": "Fm-3m", "property": "relaxed structure and ground state", "method": {"name": "vdW-DF3-opt2", "program": "VASP 6.6.1", "in_general": "The crystal is relaxed with density functional theory in VASP, a plane-wave PAW code, using vdW-DF3-opt2, a nonlocal van der Waals functional, with spin. DFT starts from a learned potential's guess (PET-MAD or PET-OMat) where that lies near the starting structure, and from the starting structure too where the guess goes far. A few collinear magnetic orders are tried wherever a moment survives, and the relaxation keeps the starting symmetry unless such an order lowers it. All this is at 0 K, for perfectly ordered crystals, without zero-point energy, spin–orbit coupling or a Hubbard U. VASP gives the energies, forces and stresses, and our own optimiser moves the atoms and the cell, with the stress corrected for the finite cutoff.", "caveats": ["Spin–orbit coupling, which is left out, may narrow or close this gap. In our tests on 186 insulators with lead, pooled over methods from PBE and r²SCAN to hybrids and G₀W₀, it took 0.3 eV off the gap in the median, and up to 1.4."]}, "values": {"volume_Å3_per_atom": 29.11, "density_g_per_cm3": 8.16, "formation_energy_eV_per_atom": -0.559, "band_gap_eV": 0.3, "least_direct_gap_eV": 0.3, "magnetic_order": "none"}, "structure": {"cell": {"a": 6.152}, "sites": [["Pb", "4a", 0, 0, 0], ["Se", "4b", 0.5, 0.5, 0.5]], "relaxed_in": "vdW-DF3-opt2", "starting_structure": "a measured one from the Crystallography Open Database", "before_relaxation": {"space_group": "Fm-3m", "cell": {"a": 6.121}, "sites": [["Pb", "4a", 0, 0, 0], ["Se", "4b", 0.5, 0.5, 0.5]]}}, "measured": ["Measured at 298 K: a = 6.121 Å (Noda et al., Acta Crystallographica C, 1987; COD 9011360). The relaxed volume is 1.5% larger."], "notes_on_the_results": {"notes": ["Relaxed PbSe: space group Fm-3m, 2 atoms in the primitive cell, 29.11 Å³ per atom, 8.16 g/cm³", "Neighbours: Pb has 6 Se at 3.08 Å [PbSe₆ octahedron]. Se has 6 Pb at 3.08 Å.", "Formation energy: −0.559 eV per atom, from fcc Pb (space group Fm-3m) and trigonal Se (space group P3_121).", "Magnetism: no moments survive from a start with parallel spins.", "Band gap (vdW-DF3-opt2): 0.30 eV, direct, at L. Spin–orbit coupling, which is left out, may narrow or close this gap. In our tests on 186 insulators with lead, pooled over methods from PBE and r²SCAN to hybrids and G₀W₀, it took 0.3 eV off the gap in the median, and up to 1.4."]}, "run_times": {"this_calculation": ["VASP, vdW-DF3-opt2 single point, 2 runs (2 atoms): 14 s (5×5×5 k-mesh, spin-polarised, light settings) and 20 s (7×7×7 k-mesh) on 16 vCPUs (AMD EPYC).", "The learned potential PET-OMat, finite-difference Hessian to precondition DFT's relaxation (2 atoms): 9 s on 4 vCPUs (AMD EPYC).", "VASP, vdW-DF3-opt2 relaxation (2 atoms, 5×5×5 k-mesh, 3 steps): 23 s on 16 vCPUs (AMD EPYC).", "VASP, vdW-DF3-opt2 single point with band energies (2 atoms, 7×7×7 k-mesh, bands at 79 k-points): 28 s on 16 vCPUs (AMD EPYC).", "Together these used 23 vCPU-minutes."]}}